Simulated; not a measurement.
{"formula": "GdFeSi", "space_group": "P4/nmm", "property": "magnetic ground state among collinear orders", "method": {"name": "r²SCAN", "program": "dft", "known_error": "On metals of V to Ni other than oxides and halides in our tests, it told rightly whether a magnet has a net moment or is an antiferromagnet in 82 of 96, made strong magnets' net moments 14% too large on average, and gave moments to 13 of 22 that have no magnetic order. Its competing phases and elements may have used one too. Put on one zero, their energies agreed within 0.13 meV per atom in nine of ten, but about one magnetic run in fifty ended in another state."}, "notes": ["The moments are spins alone, and a site's is that within a sphere whose radius is about 0.4 of its atom's shortest bond.", "The polarisation is averaged over about 0.1 eV.", "Moments that are too large can reverse the polarisation's sign, as they do in iron.", "r²SCAN puts the magnetic metals Cr, Fe and Co too low in energy beside many of their compounds, so one that has been made can seem unstable, most of all where that element is among its competing phases.", "In our tests r²SCAN made most magnetic metals' net moments too large, a few by over half. A weak moment can be several times too large, and even a large one may not be real."], "caution": "Some of these results are doubtful; see the notes after them.", "structure": {"origin_choice": 2, "cell": {"a": 3.863, "c": 7.421}, "sites": [["Gd", "2c", 0.25, 0.25, 0.3432], ["Fe", "2a", 0.75, 0.25, 0], ["Si", "2c", 0.25, 0.25, 0.8016]], "relaxed_in": "r²SCAN", "starting_structure": "a calculated one from the Open Quantum Materials Database"}, "values": {"magnetic_order": "ferrimagnetic", "kind_of_order_is_decided_in_this_method": true, "net_moment_μB_per_formula_unit": 5.39, "magnetisation_T": 1.14, "site_moments_μB": {"Gd": 7.27, "Fe": -2.55, "Si": 0.04}, "spin_polarisation_at_fermi_level_percent": 0, "list_of_orders": [{"order": "the ground state's order (spins opposed in none of the Fe–Fe pairs at 2.78 Å, none at 7.21 Å and all of the Fe–Gd pairs at 3.14 Å)", "energy_meV_per_magnetic_atom": -6.9}, {"order": "parallel spins", "energy_meV_per_magnetic_atom": 0}, {"order": "spins opposed in none of the Fe–Fe pairs at 2.78 Å, all at 7.21 Å and none of the Fe–Gd pairs at 3.14 Å", "energy_meV_per_magnetic_atom": 71}, {"order": "spins opposed in all of the Fe–Fe pairs at 2.78 Å, none at 7.21 Å and half of the Fe–Gd pairs at 3.14 Å", "energy_meV_per_magnetic_atom": 85}]}, "measured": ["Measured: saturation moment per atom 2.37 μB (PbFCl type)."], "ground_state": {"method": "r²SCAN", "program": "dft", "energy_above_hull_meV_per_atom": 44}, "notes_on_the_results": {"notes": ["By their coarse meshes of k-points, the list's energies can be several meV off.", "Spins are parallel out to 2.73 Å, and opposed in all of the Fe–Gd pairs at 3.20 Å and in none of the Gd–Gd pairs at 3.59 Å.", "This is the lowest state found from 32 collinear starts. The list's distances and energies, per Gd or Fe atom, are from rougher runs with fewer k-points, on one structure close to the final one. With the two compared states relaxed and with the full k-points, this state lies 18.8 meV per Gd or Fe atom below parallel spins. The list leaves out further states, from +72 up.", "This order ends lower than in the list, after a relaxation that strains the crystal by up to 3.0% and shifts atoms by up to 0.05 Å."]}}